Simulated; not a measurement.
{"formula": "LaMg2P2", "space_group": "P-3m1", "property": "orbital make-up of the electronic states", "method": {"name": "r²SCAN, with Löwdin's projections of the states", "program": "our DFT code", "known_error": "In our tests on 61 crystals, our DFT code and VASP agreed within 0.05 eV on a centre and 1 point on a share nine times in ten, but another choice of orbitals often changes a share by 10 to 60% of itself, and typically moves a centre by 0.1 eV, or by 0.3 for an early metal's d and 0.7 for a metal's p."}, "notes": ["Our DFT code projects the states on free atoms' orbitals, made orthogonal by Löwdin's method, and our own script averages over energy, so counts and shares are approximate.", "A shell's centre is the mean energy of the middle 80% of its filled states, over all its element's atoms, and its marks are the means around their 10% and 90% points. Its count includes its share of the bonds, so a formally empty shell has one too.", "Energies are from the Fermi level, and states are counted down to −12 eV, or −17 for La 5d and P 3p. A shell may have gaps between its marks, so its centre is a mean and needn't be a level. Weight in a distant band can pull a mark far out, and the centre too.", "Densities of states are of both spins, and are converged to about 5%, except beside narrow peaks and in dips. Those at the Fermi level are averaged over about 0.1 eV, so beside a steep edge they take in its tail.", "The rest of the states lies in shells that aren't named, such as most elements' outer s, or in no orbital, as between the atoms. Most metals' empty p shells aren't projected on, so their neighbours' counts and shares take in part of that weight.", "The d shell of La is wide enough to take in part of the neighbours' states, so its weight in the filled states and at the Fermi level can be too high.", "The f shell of La is empty in the free atom, so its count is mixed in from other states, and its weight in the filled states and at the Fermi level depends much on the projection."], "structure": {"cell": {"a": 4.255, "c": 7.122}, "sites": [["La", "1a", 0, 0, 0], ["Mg", "2d", "1/3", "2/3", 0.3671], ["P", "2d", "1/3", "2/3", 0.7375]], "relaxed_in": "r²SCAN", "starting_structure": "a calculated one from the Open Quantum Materials Database"}, "values": {"filled_shells": {"La 5d": {"electrons_per_atom": 2.3, "centre_eV": null, "lower_mark_eV": null, "upper_mark_eV": -0.2}, "La 4f": {"electrons_per_atom": 0.2, "centre_eV": -2.61, "lower_mark_eV": -5.8, "upper_mark_eV": -0.2}, "P 3p": {"electrons_per_atom": 4.5, "centre_eV": -3.65, "lower_mark_eV": -5.2, "upper_mark_eV": -2.6}}, "states_at_the_fermi_level_per_eV_per_atom": 0.33, "mean_states_per_eV_per_atom_in_ranges_from_the_fermi_level": {"−1.5 to 0 eV": 0.13, "−0.3 to 0 eV": 0.29, "0 to 0.3 eV": 0.39, "0 to 1.5 eV": 0.62}, "shares_at_the_fermi_level_percent": {"La 5d": 64, "P 3p": 11, "La 4f": 9, "the rest": 16}, "states_at_the_fermi_level_per_eV_per_atom_of_its_element": {"La 5d": 1.06, "La 4f": 0.14, "P 3p": 0.093}}, "ground_state": {"method": "r²SCAN", "program": "our DFT code", "energy_above_hull_meV_per_atom": 0, "magnetic_order": "none"}, "notes_on_the_results": {"notes": ["Part of La 5d lies far down, among the s bands, which pull its lower mark down to −8.8 eV, and can pull its centre too, which comes out at −3.11 eV, so neither is given as a value.", "Within 1.5 eV of the Fermi level the density of states, per eV and atom and averaged over about 0.1 eV, is highest (2.69) at the upper end of that range. Unaveraged, it is under 0.002, as in a gap or a very light band, from about −2.03 to −0.88 eV."]}, "run_times": {"this_property": ["Our DFT code, r²SCAN single point with density of states (5 atoms, 500 k-points, 2,916-point k-mesh for the density of states): 18 s on 4 vCPUs (AMD EPYC)."]}}